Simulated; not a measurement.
{"formula": "CaPt2O6", "space_group": "P-31m", "property": "optical response and colour of a metal", "method": {"name": "r²SCAN", "program": "dft", "known_error": "In our tests on 21 metals, its reflectance near 633 nm missed the measured one by 4 percentage points in the median, but by 19 to 28 in copper, TiN and AuAl₂, and in an earlier test by 38 in VN."}, "notes": ["The spectrum is that of independent particles, without local fields or spin–orbit coupling. The free electrons' damping isn't calculated, but taken as 0.1 eV. The transitions between bands are smeared by 0.1 eV, and their lifetimes, which would smooth peaks and dips, are left out.", "A reflectance is a flat surface's at normal incidence, and the colour is that of its mirror reflection in daylight. They and ε are means over polarisations. The film is free-standing and has that mean ε, and the sunlight is AM1.5G. The sphere is far smaller than the wavelength, and a value for a range is a mean over photon energy.", "These are the figures of the magnetic order that is given, and can change much with that order. The plasma energy and colour can be far off if the moments are false.", "The lowest plasmon is taken as the first energy at which ε₁ rises through zero with an ε₂ under 2, or under 5 if that zero is sharp. The strongest peak of energy loss can lie far higher.", "The remaining notes are on the crystal's structure and ground state.", "Without a U, r²SCAN can turn an insulating oxide or halide with moments into a metal.", "The magnetic orders were compared without spin–orbit coupling, which is strong on Pt, and can change which is lowest.", "r²SCAN can give a metal moments that are too large, or that the real one lacks, and can choose the wrong order."], "caution": "The crystal's structure or ground state is in some doubt; see the notes after the results.", "structure": {"cell": {"a": 5.222, "c": 4.921}, "sites": [["Ca", "1a", 0, 0, 0], ["Pt", "2d", "1/3", "2/3", 0.5], ["O", "6k", 0.3639, 0, 0.2847]], "relaxed_in": "r²SCAN", "starting_structure": "a calculated one from the Alexandria database"}, "values": {"unscreened_plasma_energy_of_free_electrons_eV": 1.25, "least_unscreened_plasma_energy_over_polarisations_eV": 1.16, "polarisation_of_plasmon_and_onset": "across c", "lowest_plasmon_eV": 1.25, "interband_onset_eV": null, "width_of_clear_window_above_plasmon_eV": 0.32, "reflectance_percent": {"450 nm": 18, "550 nm": 19, "633 nm": 13, "650 nm": 13}, "permittivity_at_633_nm": {"ε1": 4.4, "ε2": 0.94}, "interband_ε2": {"0.5 eV": 13, "0.75 eV": 15, "1 eV": 4.1, "1.25 eV": 0.24, "1.5 eV": 0.77, "2 eV": 0.83, "3 eV": 2.3, "5 eV": 4.8}, "colour_CIELAB": {"L*": 49, "a*": -7, "b*": -1, "C*": 8}, "sunlight_absorbed_by_an_opaque_piece_percent": 76, "daylight_through_a_10_nm_film_percent": 80, "width_of_hyperbolic_range_eV": 0.19, "absorption_of_a_small_sphere_in_water_um2_per_um3": {"400 to 700 nm": 5.5, "700 to 1350 nm": 9.4}, "mean_interband_ε2_from_800_to_2500_nm": 6.7}, "ground_state": {"method": "r²SCAN", "program": "dft", "energy_above_hull_meV_per_atom": 80, "magnetic_order": "ferromagnetic"}, "notes_on_the_results": {"notes": ["The free electrons' plasma energy is 1.25 eV (1.3 across c and 1.2 along c). The plasmon is given for light polarised across c, where the crystal conducts best. That polarisation's ε₁ first rises through zero at 0.39 eV, but with an ε₂ of 14 that is too damped to count as a plasmon. The lowest zero that is sharp, or has little loss, is the plasmon at 1.25 eV. By axis, the lowest plasmons are: 1.25 eV (a zero at 0.39 eV is too damped) across c and 1.01 eV along c.", "Up to 8 eV, the mean ε₂ of the transitions between bands has local peaks of 1.9 at 1.7 eV, 3.1 at 3.4 eV and 13 at 6.1 eV. For light polarised across c, the ε₂ of the transitions between bands is already over 1 at 0.3 eV, the lowest energy that is looked at, so no onset is given. But it falls under 1 higher up. Counting only energies below 5 eV, it stays there longest from 1.16 eV, and that stretch ends at 1.57 eV. It stays under 1 from the plasmon up to 1.57 eV, which is a clear window of 0.32 eV.", "At 633 nm, depending on the polarisation, it reflects 15% across c and 10% along c, a contrast of 5 points.", "Between 0.5 and 5 eV, a small sphere of it in water absorbs with its most prominent peak at 1.13 eV, where its cross-section for each volume is 51 μm² per μm³ and ε is −3.2 + 1.5i for the polarisation that absorbs most. The sphere's plasmon needs ε₁ near −3.5 and a small ε₂.", "From 1.04 eV to 1.23 eV the crystal is hyperbolic: ε₁ is negative for one polarisation and positive for another, and in both larger in size than ε₂. The loss matters least at 1.16 eV, where ε is −2.3 + 1.1i across c and 1.9 + 0.16i along c. Its lower end is set by the positive ε₁, and just beyond it ε is 0.26 + 0.42i along c. Its upper end is set by the negative ε₁, and just beyond it ε is −0.24 + 0.39i across c.", "The remaining notes are on the crystal's structure and ground state.", "The Pt ions lie on a symmetry axis and, by a rough count from the net moment, may have their d level partly filled. Uniform strains that split it led to no clearly lower state, but no run started from a Jahn–Teller distortion that alternates from ion to ion. So r²SCAN could have missed a gap that needs such a distortion, or an order of the orbitals or charges.", "Spin–orbit coupling takes the ground state's density of states at the Fermi level from 0.63 to 0.79 per eV per atom. So large a change may come from a sharp peak, and is then unreliable."]}, "run_times": {"this_property": ["r²SCAN single point with independent-particle optics (9 atoms, 10×10×10 k-mesh, 53 empty bands, spin-polarised): 5.3 min on 16 vCPUs (AMD EPYC)."]}}